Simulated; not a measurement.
{"title": "HF breaking the last Si–O back bond of (*O)Si(OH)₃, on amorphous SiO₂ with 4.1 OH per nm² (after 2 H₂O), at site 1", "sort": "cleavage of the last back bond", "process": "chemical etching, by neutral molecules or atoms in a vacuum, with no ions, light or solvent", "equation": "(*O)Si(OH)₃ + HF(g) → *OH + SiF(OH)₃(g)", "notation": "A star marks an atom that is bound to the rest of the solid, a dot a dangling bond, and (g) one molecule or atom in the gas.", "surface": "amorphous SiO₂ with 4.1 OH per nm². The surface had already been through (*O)₃Si(OH) + H₂O(g) → (*O)₂Si(OH)₂ + *OH. Then came (*O)₂Si(OH)₂ + H₂O(g) → (*O)Si(OH)₃ + *OH. Each earlier step gave the lowest such product that a search found, whatever its barrier. The values are those of this slab's site 1 alone, and a glass's other sites can differ widely, even with the same formula.", "molecules": ["HF, hydrogen fluoride"], "series": [{"series": "A molecule breaks one of a surface atom's bonds (the proton's relay: none; the surface: amorphous SiO₂ with 4.1 OH per nm²; the site: 1; the bond: to *O (a back bond); the atom's end groups: (OH)₃; the atom's bonds to the solid: 1; the earlier steps: 2 × H₂O)", "what_changes": "the etchant", "here": "HF"}, {"series": "A molecule breaks one of a surface atom's bonds (the etchant: HF; the proton's relay: none; the atom's end groups: (OH)₃; the atom's bonds to the solid: 1; the earlier steps: 2 × H₂O; the kind of bond: one to the solid)", "what_changes": "the surface and its site", "here": "amorphous SiO₂ with 4.1 OH per nm²; site 1; (*O)Si(OH)₃; bond to *O (a back bond)"}, {"series": "A molecule breaks one of a surface atom's bonds (the etchant: HF; the proton's relay: none; the surface: amorphous SiO₂ with 4.1 OH per nm²; the site: 1; the atom's end groups at first: (OH); the kind of bond: one to the solid; the earlier steps' gas: H₂O)", "what_changes": "the number of earlier steps on that atom", "here": "2, (*O)Si(OH)₃, bond to *O (a back bond)"}], "method": {"slab": "The slab was cut from a glass that the learned potential PET-MAD-S 1.6 quenched from the melt, and that r²SCAN+rVV10 relaxed to zero stress. Its lower part is held, and the cut bonds there are capped with H or OH. That potential chose which silanols to condense, and annealed the top, and r²SCAN+rVV10 then chose among several forms. For this record DFT relaxed all but the 34 held atoms of the slab's 107 (Si₂₉H₁₆O₆₂), in a periodic cell of 12.05 by 12.04 Å at 91° (1.45 nm²) that is 25 Å high. The cell's sides and the held atoms' places were set beforehand, with our DFT code, another plane-wave PAW code.", "dft": "Plane-wave PAW DFT in VASP 6.6.1, with a cutoff of 500 eV, the Γ point alone, Gaussian smearing of 0.01 eV and a dipole correction. Each gas is one molecule in a box, at the same cutoff. The PAW datasets are VASP's F_GW_new, H_GW, O_GW_new and Si, whose projectors are applied in real space on slabs. Structures were converged on r²SCAN+rVV10's own forces, to 0.03 eV/Å unless a doubt says otherwise, by our optimiser, in which a learned potential only chooses the next point. Each energy is then a single point from a fresh start, with its total moment held at a whole number. Where a closed shell on a slab had orbitals that polarise easily, or a narrow gap, a start with opposed moments was tried too, and a triplet if that won, if the gap was narrow or, in r²SCAN+rVV10, if one atom had filled and empty levels close together. A molecule with a small gap was tried at other total moments. Other methods began from r²SCAN+rVV10's moments, and on a slab kept an open shell's total. The lowest state is given, and that search can miss a lower one. The values in HSE06-D3(BJ), rev-vdW-DF2 and RPBE are such single points on r²SCAN+rVV10's structures, and not those methods' own minima or saddles. RPBE has no dispersion term, so can put a state that dispersion binds, as it does a large adsorbed molecule, far too high. Short launches in RPBE start each run, seed its spins, and print the charges of r²SCAN+rVV10's orbitals, which they then hold still. Their energies and forces, of which VASP can warn, aren't used. HSE06's exact exchange is on VASP's coarser grid (PRECFOCK = Fast), which by an estimate puts about 1% of such cases off by 0.02 to 0.05 eV, or over 10% of a small value.", "search": "Paths were searched with the potential PET-MAD (PET-MAD-S 1.6, learned from r²SCAN without spin), with D3(BJ) added. From 1 choice of reacting atoms it relaxed 179 poses with the bonds half made, tried to climb from 26 of them to saddles, and drove the bonds from 16 other starts, and found 37 paths, repeats included. 6 of the lowest paths were then tried in DFT. The record gives one that runs downhill from the gas if there is one, and otherwise the lowest, preferring those without side reactions. Each saddle has a negative curvature in DFT, and was followed down on both sides. A lower path, or another reaction altogether, may exist. Any barrier between the gas and the path's start wasn't searched for in DFT. Beside those counts, a second search from 37 new starts, with another learned potential, offered DFT two further paths. The path that is given came from it. The lowest product was also sought by a second search, from new starts. DFT also relaxed 3 adsorbed forms that an earlier search had met on this surface, for this step or another. That gave the adsorbed complex.", "clusters": "A value “on a cluster” is the slab's in HSE06-D3(BJ), plus the named method's less HSE06-D3(BJ)'s on H7FO4Si2, which is cut from each structure around the reacting atoms, with H on its 3 cut bonds. A gas is its own cluster. Those runs are PySCF's, all-electron and scalar-relativistic (X2C), with density fitting and no counterpoise correction. The functionals are in x2c-TZVPPall with added diffuse functions, and the VV10 and rVV10 terms are evaluated on densities that were converged without them. CCSD(T) is on restricted Hartree–Fock orbitals in x2c-TZVPPall, with a frozen core, and without the empty natural orbitals that MP2 and HSE06 hardly fill. MP2 adds those orbitals and the step to x2c-QZVPPall with diffuse functions, without extrapolating. Whatever the cluster leaves out, such as most of a molecule's binding by dispersion, stays the hybrid's. As a test of the cut, the change from r²SCAN+rVV10 to HSE06-D3(BJ) in the barrier differs by 0.01 eV between cluster and slab, or 0% of that value. In six steps of deposition, ωB97M-V's values on a cluster lay a mean 0.07 eV (6%) from its values on the whole slab in our DFT code, mostly binding more, and 0.19 eV (25%) for one adsorption.", "zero_point_terms": "They are harmonic, from the vibrations of 11 atoms at and around the reacting bonds, with all the others held. DFT's are from central differences of 0.03 Å, which soften the turning of an X–H, so that a free H₂'s or HF's reads up to about 200i cm⁻¹. "}, "known_errors": ["Where 17 saddles from the same search were set against experiments, mostly for small molecules on silicon and metals, r²SCAN+rVV10's energy from the gas was off by 0.38 eV on average (70% of their mean size), and too low in 16. Against seven measured activation energies of eliminations from silanes, halodisilanes and germanes in the gas, r²SCAN+rVV10 with zero-point terms was off by 0.18 eV on average (8%), and missed our mark on the changes between like reactions (0.28 eV off, or about 100% of their mean size). On those molecules ωB97M-V (7%) and CCSD(T) (5%) met our marks. The highest step of one atom's removal didn't predict the measured activation energies of eight whole etches of Si and SiO₂, and missed our mark. Three of those, all by halogens or their atoms, had a stage for which no path to a stable product was found, and the other five were off by 0.8 eV on average (about 80%). These checks, and any counts of repeated searches, are from calculations in our DFT code, another code. The quickest 26 of 28 steps that were searched afresh in both codes had the same sort of outcome, though in one a search found only a part of the path. Their r²SCAN+rVV10 barriers and other energies differed by a mean 0.018 eV (under 2%), and by at most 0.05 eV but for two reaction energies (0.13 and 0.28 eV), whose searches probably found different products. The other 2 weren't compared.", "In a random 44 steps with a whole barrier, a harder search from another seed moved that by a mean 0.04 eV (3%), and lowered no highest saddle by over 0.05 eV, but in two it found only a barrier 0.3 or 0.5 eV (5 or 48%) higher. Of eight with a partial or stray path, it lowered one by 1.05 eV (75% of those barriers' mean). Of 11 with no barrier, it gave a saddle in one. ", "Energies are electronic ones, extrapolated to no smearing, with no zero-point, thermal or entropy terms and no spin–orbit coupling. They hold for this slab and coverage, and the slab's size wasn't varied for this case.", "A surface that earlier steps prepared may not be in its lowest form. "], "doubts": ["This is one patch of 1.5 nm² of one glass, whose sites differ from each other and from other patches'. It has strained small rings, and hollows about 5 Å deep."], "reacting_bonds": {"mechanism_searched": "The reacting Si atom gains F, and the O atom from which it parts gains H.", "site_and_mechanism": "directly", "bonds_to_form": ["Si74–F108", "O63–H109"], "bonds_to_break": ["F108–H109", "Si74–O63"]}, "outcome": "Two saddles were found on the path.", "values": [{"quantity": "barrier", "definition": "The energy of saddle 1 less that of the adsorbed complex. It's the path's largest rise from a minimum to a later saddle. The path itself starts 0.28 eV above the latter, and no barrier between those two was calculated.", "eV": {"r²SCAN+rVV10": 1.54, "CCSD(T) on a cluster": 1.78, "HSE06-D3(BJ)": 1.67, "rev-vdW-DF2": 1.56, "RPBE": 1.83, "ωB97M-V on a cluster": 1.65}, "agreement": "The slab's 3 methods with dispersion span 0.13 eV, or 8% of r²SCAN+rVV10's value.", "zero_point_term_to_add_eV": {"r²SCAN+rVV10": -0.02}}, {"quantity": "saddle's energy from the gas"}, {"quantity": "reverse barrier", "definition": "The energy of saddle 1 less that of the path's end. It's the largest such rise on the way back from the path's end.", "eV": {"r²SCAN+rVV10": 1.54, "CCSD(T) on a cluster": 1.77, "HSE06-D3(BJ)": 1.67, "rev-vdW-DF2": 1.6, "RPBE": 2.24, "ωB97M-V on a cluster": 1.66}, "agreement": "The slab's 3 methods with dispersion span 0.13 eV, or 8% of r²SCAN+rVV10's value.", "zero_point_term_to_add_eV": {"r²SCAN+rVV10": -0.06}}, {"quantity": "adsorption energy", "definition": "The energy of the adsorbed complex less that of the reactants apart. It's negative where the gas binds, before it reacts. Only places near the reacting sites were searched.", "eV": {"r²SCAN+rVV10": -0.72, "CCSD(T) on a cluster": -0.64, "HSE06-D3(BJ)": -0.65, "rev-vdW-DF2": -0.67, "RPBE": -0.33, "ωB97M-V on a cluster": -0.65}, "agreement": "The slab's 3 methods with dispersion agree on the sign, and span 0.07 eV, or 10% of r²SCAN+rVV10's value. RPBE, without dispersion, has the same sign as r²SCAN+rVV10.", "zero_point_term_to_add_eV": {"r²SCAN+rVV10": 0.07}}, {"quantity": "reaction energy", "definition": "The energy of the products apart less that of the reactants apart. It's negative where the step releases energy. The surface after was relaxed from this path's end, and may not be in its lowest form.", "eV": {"r²SCAN+rVV10": 0.37, "CCSD(T) on a cluster": 0.42, "HSE06-D3(BJ)": 0.42, "rev-vdW-DF2": 0.28, "RPBE": -0.73, "ωB97M-V on a cluster": 0.4}, "agreement": "The slab's 3 methods with dispersion agree on the sign, and span 0.14 eV, or 38% of r²SCAN+rVV10's value. RPBE, without dispersion, has the opposite sign to r²SCAN+rVV10.", "zero_point_term_to_add_eV": {"r²SCAN+rVV10": 0.02}}, {"quantity": "reaction energy before anything leaves", "definition": "The energy of the path's end less that of the reactants apart.", "eV": {"r²SCAN+rVV10": -0.72, "CCSD(T) on a cluster": -0.63, "HSE06-D3(BJ)": -0.65, "rev-vdW-DF2": -0.71, "RPBE": -0.74, "ωB97M-V on a cluster": -0.66}, "agreement": "The slab's 3 methods with dispersion agree on the sign, and span 0.07 eV, or 10% of r²SCAN+rVV10's value. RPBE, without dispersion, has the same sign as r²SCAN+rVV10.", "zero_point_term_to_add_eV": {"r²SCAN+rVV10": 0.1}}, {"quantity": "desorption energy of what leaves", "definition": "The energy of the products apart less that of the path's end. It includes the surface's relaxation afterwards, and no barrier to it was searched for.", "eV": {"r²SCAN+rVV10": 1.08, "CCSD(T) on a cluster": 1.06, "HSE06-D3(BJ)": 1.07, "rev-vdW-DF2": 0.98, "RPBE": 0.01, "ωB97M-V on a cluster": 1.06}, "agreement": "The slab's 3 methods with dispersion agree on the sign, and span 0.10 eV, or 9% of r²SCAN+rVV10's value.", "zero_point_term_to_add_eV": {"r²SCAN+rVV10": -0.08}}], "notes": ["A separate search over sites and conformers found no product of this equation alone that lies more than 0.05 eV below this path's."], "states": {"about": "All of these are r²SCAN+rVV10's, unless a key names another method. An atom's number is its place in the cell, and a bonded neighbour is any atom within about 1.3 times the sum of the covalent radii, which at a saddle can be a mere contact. Energies count from the surface before the step, with any arriving gas far away. An imaginary wavenumber is from DFT's curvature along a direction that the optimiser's model gave, so its size is roughly a lower limit. Stiff vibrations are the harmonic ones above 1300 cm⁻¹, of the atoms around the reacting bonds alone. A slab's gap and edges are those of the whole thin slab at its k-points, surface states and underside included, so they aren't the material's own. Where a molecule has no bound empty level, its LUMO is a state of its box. The dipole is the whole cell's, and is positive where its positive end is on top. Bader's charges are from VASP's smooth valence density, in basins that critic2 found, and in tests lay up to 0.23 e from those of our DFT code (about 6% of Si's, and 10% of H's). ", "in_order": [{"state": "the surface before the step", "is": "a minimum", "lengths_Å": {"Si74–O63": 1.62}, "stiff_vibrations_per_cm": [3633, 3686, 3834], "bonded_neighbours_Å": {"O63": "Si48 1.60, Si74 1.62", "Si74": "O98 1.60, O63 1.62, O102 1.63, O105 1.64"}, "bader_charges_e": {"O63": -1.63, "Si74": 3.23}, "gap_eV": {"r²SCAN+rVV10": 6.35, "HSE06-D3(BJ)": 7.49}, "band_edges_from_the_vacuum_eV": {"r²SCAN+rVV10": {"highest_filled": -8.23, "lowest_empty": -1.87}, "HSE06-D3(BJ)": {"highest_filled": -9.18, "lowest_empty": -1.69}}, "dipole_e_Å": -0.47, "angles_deg": {"Si74–O63–Si48": 147}}, {"state": "the arriving gas", "is": "a molecule of HF", "lengths_Å": {"F108–H109": 0.92}, "stiff_vibrations_per_cm": [4055], "bonded_neighbours_Å": {"F108": "H109 0.92", "H109": "F108 0.92"}, "bader_charges_e": {"F108": -0.77, "H109": 0.77}, "homo_lumo_gap_eV": {"r²SCAN+rVV10": 9.72, "HSE06-D3(BJ)": 10.73}}, {"state": "the adsorbed complex", "is": "a minimum off the path, the lowest that was found with the gas whole, which may lie at another site", "energy_eV": -0.72, "lengths_Å": {"F108–H109": 0.98, "H109–O96": 1.49, "F108–H101": 1.76}, "stiff_vibrations_per_cm": [2882, 3591, 3775, 3785], "bonded_neighbours_Å": {"O96": "H97 0.98, Si72 1.64", "H101": "O100 0.97", "F108": "H109 0.98", "H109": "F108 0.98"}, "bader_charges_e": {"O96": -1.48, "H101": 0.7, "F108": -0.8, "H109": 0.76, "sum over the atoms from the gas": -0.05}, "gap_eV": {"r²SCAN+rVV10": 6.29, "HSE06-D3(BJ)": 7.45}, "dipole_e_Å": -0.71}, {"state": "the path's start", "is": "a minimum", "energy_eV": -0.44, "lengths_Å": {"Si74–F108": 3.54, "O63–H109": 3.6, "F108–H109": 0.97, "Si74–O63": 1.62}}, {"state": "saddle 1", "is": "a saddle", "lengths_Å": {"Si74–F108": 2.16, "O63–H109": 1.09, "F108–H109": 1.31, "Si74–O63": 1.73}, "angles_deg": {"H109–F108–Si74": 68, "O63–Si74–F108": 68, "F108–H109–O63": 133, "Si74–O63–H109": 91}, "imaginary_wavenumber_per_cm": 554, "stiff_vibrations_per_cm": [2180, 3568, 3783, 3813], "bonded_neighbours_Å": {"O63": "H109 1.09, Si48 1.67, Si74 1.73", "Si74": "O98 1.61, O105 1.62, O102 1.65, O63 1.73, F108 2.16", "F108": "Si74 2.16", "H109": "O63 1.09"}, "bader_charges_e": {"O63": -1.58, "Si74": 3.22, "F108": -0.81, "H109": 0.71}, "gap_eV": {"r²SCAN+rVV10": 6.14, "HSE06-D3(BJ)": 7.27}, "dipole_e_Å": -0.47}, {"state": "intermediate 1", "is": "a minimum", "energy_eV": 0.13, "lengths_Å": {"Si74–F108": 1.7, "O63–H109": 1.0, "F108–H109": 2.27, "Si74–O63": 1.83}}, {"state": "saddle 2", "is": "a saddle", "energy_eV": 0.16, "lengths_Å": {"Si74–F108": 1.65, "O63–H109": 0.99, "F108–H109": 2.64, "Si74–O63": 2.1}, "angles_deg": {"H109–F108–Si74": 74, "O63–Si74–F108": 79, "F108–H109–O63": 65, "Si74–O63–H109": 119}, "stiff_vibrations_per_cm": [3339, 3733, 3828, 3843], "bonded_neighbours_Å": {"O63": "H109 0.99, Si48 1.65, Si74 2.10", "Si74": "O98 1.62, O105 1.65, O102 1.68, O63 2.10, F108 1.65", "F108": "Si74 1.65", "H109": "O63 0.99"}, "bader_charges_e": {"O63": -1.52, "Si74": 3.24, "F108": -0.86, "H109": 0.71}, "gap_eV": {"r²SCAN+rVV10": 6.28, "HSE06-D3(BJ)": 7.39}, "dipole_e_Å": -0.33}, {"state": "the path's end", "is": "a minimum", "energy_eV": -0.72, "lengths_Å": {"Si74–F108": 1.6, "O63–H109": 0.98, "F108–H109": 3.12, "Si74–O63": 3.32}, "stiff_vibrations_per_cm": [3390, 3563, 3725, 3746], "bonded_neighbours_Å": {"O63": "H109 0.98, Si48 1.62", "Si74": "F108 1.60, O98 1.61, O102 1.61, O105 1.64", "F108": "Si74 1.60", "H109": "O63 0.98"}, "bader_charges_e": {"O63": -1.48, "Si74": 3.24, "F108": -0.85, "H109": 0.68}, "gap_eV": {"r²SCAN+rVV10": 6.37, "HSE06-D3(BJ)": 7.52}, "dipole_e_Å": -0.35}, {"state": "the surface after the step", "is": "a minimum", "lengths_Å": {"O63–H109": 0.98}, "stiff_vibrations_per_cm": [3520], "bonded_neighbours_Å": {"O63": "H109 0.98, Si48 1.62", "H109": "O63 0.98"}, "bader_charges_e": {"O63": -1.48, "H109": 0.69}, "gap_eV": {"r²SCAN+rVV10": 6.44, "HSE06-D3(BJ)": 7.53}, "band_edges_from_the_vacuum_eV": {"r²SCAN+rVV10": {"highest_filled": -7.97, "lowest_empty": -1.53}, "HSE06-D3(BJ)": {"highest_filled": -8.93, "lowest_empty": -1.4}}, "dipole_e_Å": -0.17}, {"state": "the leaving gas", "is": "a molecule of SiH₃O₃F", "lengths_Å": {"Si74–F108": 1.59}, "stiff_vibrations_per_cm": [3861, 3868, 3870], "bonded_neighbours_Å": {"Si74": "F108 1.59, O98 1.62, O105 1.62, O102 1.62", "F108": "Si74 1.59"}, "bader_charges_e": {"Si74": 3.25, "F108": -0.86}, "homo_lumo_gap_eV": {"r²SCAN+rVV10": 7.73, "HSE06-D3(BJ)": 8.5}}]}, "structures": {"about": "Positions in Å of the reacting groups and the atoms that hold them, with the vacuum along +z. The minima and saddles are r²SCAN+rVV10's. The slab is periodic in its plane, so two bonded atoms may be printed a cell apart.", "the path's start": "Si48 7.53 2.59 11.97; O63 6.88 3.36 13.21; Si74 5.43 3.46 13.94; O98 4.95 5.00 14.13; H99 5.42 5.64 14.67; O102 5.51 2.67 15.38; H104 5.86 3.17 16.14; O105 4.47 2.63 12.96; H107 3.53 2.48 13.13; F108 6.73 4.20 17.15; H109 7.44 4.51 16.57", "saddle 1": "Si48 7.54 2.55 11.90; O63 6.77 3.30 13.17; Si74 5.12 3.28 13.69; O98 4.31 4.63 13.38; H99 4.53 5.42 13.89; O102 4.89 2.48 15.12; H104 5.07 3.04 15.89; O105 4.66 2.17 12.59; H107 3.70 2.12 12.46; F108 6.35 4.52 14.97; H109 7.02 4.01 13.96", "saddle 2": "Si48 7.55 2.59 11.89; O63 6.87 3.57 13.02; Si74 5.21 3.17 14.23; O98 4.52 4.60 13.88; H99 4.66 5.35 14.46; O102 4.28 2.25 15.30; H104 4.14 2.62 16.17; O105 5.04 2.09 13.00; H107 4.40 1.40 13.22; F108 6.37 3.45 15.36; H109 7.32 4.44 13.11", "the path's end": "Si48 7.52 2.58 11.97; O63 6.74 3.34 13.16; Si74 3.99 3.45 15.02; O98 4.22 4.30 13.67; H99 5.09 4.14 13.25; O102 2.50 3.61 15.59; H104 1.91 4.33 15.35; O105 4.35 1.86 14.90; H107 3.72 1.27 14.45; F108 5.08 3.92 16.10; H109 7.26 3.78 13.87"}, "run_times": ["search for the lowest product with the learned potential PET-MAD and D3(BJ), 3 runs (104 to 109 atoms): 353 to 949 s each on 16 vCPUs (AMD EPYC, Intel Xeon).", "relaxations with the learned potential PET-MAD and D3(BJ) (107 atoms): 1,003 s on 8 vCPUs (Intel Xeon).", "search for the step's paths with the learned potential PET-MAD and D3(BJ) (109 atoms): 4,243 s on 16 vCPUs (AMD EPYC).", "starts for a second search with the learned potential PET-MAD and D3(BJ) (109 atoms): 375 s on 8 vCPUs (AMD EPYC).", "searches for saddles and their ends with a learned potential, and not DFT (109 atoms): 84 s on one shared H100.", "single points on a second search's paths with the learned potential PET-MAD and D3(BJ) (109 atoms): 311 s on 4 vCPUs (AMD EPYC).", "first guesses at the step's saddles with the learned potential PET-MAD and D3(BJ) (109 atoms): 447 s on 16 vCPUs (AMD EPYC).", "relaxations with a learned potential, and not DFT (101 atoms): 48 s on one shared H100.", "checks of the proposed structures with the learned potential PET-MAD and D3(BJ) (109 atoms): 86 s on 8 vCPUs (AMD EPYC).", "single points of a molecule or a capped cluster in HSE06-D3(BJ), ωB97M-V, r²SCAN+rVV10, in a triple-zeta basis, in PySCF, 8 runs (2 to 14 atoms): 10 to 85 s each on 8 vCPUs (AMD EPYC, Intel Xeon).", "CCSD(T) of a molecule or a capped cluster in a triple-zeta basis, with MP2 in a quadruple-zeta one, in PySCF, 4 runs (2 to 12 atoms): 10 to 106 s each on 8 vCPUs (AMD EPYC, Intel Xeon).", "CCSD(T) of a molecule or a capped cluster in a triple-zeta basis, with MP2 in a quadruple-zeta one, in PySCF, 4 runs (14 atoms): 134 to 225 s each on 16 vCPUs (AMD EPYC, Intel Xeon)."]}